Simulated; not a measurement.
{"material": "P4₂/mnm MgF₂(100) on Pnma GeSe(100)", "family": "junctions of semiconductors and insulators", "design": {"substrate": "GeSe", "film": "MgF2", "fit": 1}, "method": "One abrupt interface between two stoichiometric slabs in vacuum, at 0 K, with the film strained to the substrate. Indices are on the axes of each space group's standard setting. Each crystal was relaxed beforehand in r²SCAN+rVV10 in VASP. The learned potential PET-MAD ranked its faces and endings, and with D3 chose the arrangement, and but for magnetic metals and some other magnets set the film's thinning and inner displacements and each slab's far face, which DFT holds as they are. r²SCAN+rVV10 in our DFT code (PAW, 480 eV, dipole correction) relaxed up to 6 Å on each side of the interface, and the same atoms of each slab alone, for up to three pairs of endings. The values are those of the pair with the highest work of separation less the cost of its two cuts, which is the potential's less what the bare slabs gain in DFT. Band edges are those of the unstrained bulk crystals in HSE06, plus any spin–orbit shift from r²SCAN in VASP, lined up by the atoms' potentials in each slab's middle, and followed to the interface along any field there.", "check_against_measurements": {"summary": "The valence offsets were compared with published measurements on 103 pairs, whatever face was measured, and the conduction offsets on 40, many of them derived from measured gaps. They were 0.91 and 0.93 eV off (root mean square). Half of the valence offsets were within 0.38 eV, but 19 missed by over 1 eV, and the worst by 3.9 eV. Sorted afterwards, those with a face that is said to be made neutral by a partly filled plane, or with a warning of a field, did no better than predicting no change, and those with a gap of over 6 eV were about 1.2 eV off. The work and the dipole are unchecked. About a fifth of the library was added after this comparison: most of its magnets, ordered alloys and semimetals, every crystal of over 24 atoms, and those with Pr, Nd or a noble gas.", "properties": {"valence offset": {"bar": "missed, with a mean error in a change of 0.92 eV, against a bar of 0.35 and 1.76 for predicting no change", "least_change_taken_as_resolved": "0.95 eV"}, "conduction offset": {"bar": "missed, with a mean error in a change of 0.70 eV, against a bar of 0.35 and 1.42 for predicting no change", "least_change_taken_as_resolved": "0.95 eV"}}}, "warnings": ["Nothing tests how far the two crystals would react in time, or whether this interface could be grown. Other faces, endings or oxygen contents can give very different values."], "caution": "Some of these results are doubtful; see the notes after them.", "substrate": {"formula": "GeSe", "space_group": "Pnma", "lattice_lengths_A": [10.904, 3.785, 4.571], "face": "(100)", "cells_in_the_ending": 1, "outer_planes_before_relaxing": "GeSe, GeSe at 2.6 Å", "on_the_relaxed_bare_face": "each element's outermost atom lies at a depth of 0.0 Å for Ge and 0.2 Å for Se", "hse06_gap_eV": 1.33, "r2scan_rvv10_gap_without_spin_orbit_coupling_eV": 1.04, "spin_orbit_coupling_included": true, "bare_ionisation_energy_eV": 4.96, "bare_electron_affinity_eV": 3.63}, "film": {"formula": "MgF2", "space_group": "P4_2/mnm", "lattice_lengths_A": [4.586, 4.586, 3.027], "face": "(100)", "cells_in_the_ending": 1, "outer_planes_before_relaxing": "F, Mg at 0.9 Å, F at 1.8 Å, F at 2.3 Å", "on_the_relaxed_bare_face": "each element's outermost atom lies at a depth of 0.0 Å for F and 1.0 Å for Mg", "note": "The lattice lengths are the unstrained crystal's, and the bare levels the strained film's.", "hse06_gap_eV": 9.63, "r2scan_rvv10_gap_without_spin_orbit_coupling_eV": 8.14, "spin_orbit_coupling_included": false, "bare_ionisation_energy_eV": 11.6, "bare_electron_affinity_eV": 1.96}, "fit": "5 cells of MgF₂(100) on 4 of GeSe(100), with [010] along [001], in 69.2 Å² and 200 atoms; the film is strained by +0.1% and −0.3% in the plane and +0.2% along its normal", "values": {"valence_offset_eV": -6.6, "conduction_offset_eV": 1.7, "work_of_separation_J_per_m2": 0.21, "shortest_distance_across_A": 2.94, "interface_dipole_eV": 0.04, "alignment": "straddling (type I), with the lower conduction edge in GeSe and the higher valence edge in GeSe"}, "standard_errors": {}, "definitions": {"valence_offset_eV": "The film's valence edge less the substrate's.", "conduction_offset_eV": "The film's conduction edge less the substrate's.", "work_of_separation_J_per_m2": "The energy to part the interface into two relaxed slabs, with the film still strained.", "shortest_distance_across_A": "The shortest distance between an atom of the substrate and one of the film.", "interface_dipole_eV": "How far joining raises the film's levels against the substrate's, from where a common vacuum level puts them."}, "search": ["the learned potential PET-MAD, with D3's dispersion, relaxed 32 placings, and has a work of separation of 0.27 J/m² for this one", "GeSe ends, before relaxing and in one cell of its face, in GeSe, GeSe at 2.6 Å", "MgF₂ ends, before relaxing and in one cell of its face, in F, Mg at 0.9 Å, F at 1.8 Å, F at 2.3 Å"], "other_endings": [], "bonding": "shortest distance across 2.94 Å (F–Ge, the film's atom first); contacts within 1.17 times their covalent radii and 0.7 Å of both atoms' shortest: none", "structure": {"cell_A": [[0.0, 4.571, 0.0], [-15.142, 0.0, 0.0], [0.0, 0.0, 60.48]], "symbols": "Ge Se Se Ge Ge Se Se Ge Ge Se Se Ge Ge Se Se Ge Ge Se Se Ge Ge Se Se Ge Ge Se Se Ge Ge Se Se Ge Ge Se Se Ge Ge Se Se Ge Ge Se Se Ge Ge Se Se Ge Ge Se Se Ge Ge Se Se Ge Ge Se Se Ge Ge Se Se Ge Ge Se Se Ge Ge Se Se Ge Ge Se Se Ge Ge Se Se Ge F Mg F F Mg F F Mg F F Mg F F Mg F F Mg F F Mg F F Mg F F Mg F F Mg F F Mg F F Mg F F Mg F F Mg F F Mg F F Mg F F Mg F F Mg F F Mg F F Mg F F Mg F F Mg F F Mg F F Mg F F Mg F F Mg F F Mg F F Mg F F Mg F F Mg F F Mg F F Mg F F Mg F F Mg F F Mg F F Mg F F Mg F F Mg F F Mg F F Mg F", "substrate_atoms": 80, "positions_from_the_learned_potential_A": [[-8.52, 2.82, 7.43], [-10.41, 4.54, 7.64], [-8.52, 2.26, 9.9], [-10.41, 0.55, 10.11], [-8.52, 4.04, 12.94], [-10.41, 2.34, 13.21], [-8.52, 0.05, 15.44], [-10.41, 1.75, 15.71], [-8.52, 2.82, 18.39], [-10.41, 4.52, 18.66], [-8.52, 2.23, 20.89], [-10.41, 0.53, 21.16], [-8.52, 4.04, 23.85], [-10.41, 2.34, 24.11], [-8.52, 0.05, 26.34], [-10.41, 1.75, 26.61], [-8.56, 2.85, 29.5], [-10.46, 0.01, 29.64], [-8.55, 2.28, 31.99], [-10.46, 0.55, 32.14], [-4.74, 2.82, 7.43], [-6.63, 4.54, 7.64], [-4.73, 2.26, 9.9], [-6.63, 0.55, 10.11], [-4.73, 4.04, 12.94], [-6.62, 2.34, 13.21], [-4.73, 0.05, 15.44], [-6.62, 1.75, 15.71], [-4.73, 2.82, 18.39], [-6.62, 4.52, 18.66], [-4.73, 2.23, 20.89], [-6.62, 0.53, 21.16], [-4.73, 4.04, 23.85], [-6.62, 2.34, 24.11], [-4.73, 0.05, 26.34], [-6.62, 1.75, 26.61], [-4.78, 2.85, 29.49], [-6.66, 0.01, 29.61], [-4.77, 2.27, 31.99], [-6.67, 0.52, 32.1], [-0.95, 2.82, 7.43], [-2.84, 4.54, 7.64], [-0.95, 2.26, 9.9], [-2.84, 0.55, 10.11], [-0.95, 4.04, 12.94], [-2.84, 2.34, 13.21], [-0.95, 0.05, 15.44], [-2.84, 1.75, 15.71], [-0.95, 2.82, 18.39], [-2.84, 4.52, 18.66], [-0.95, 2.23, 20.89], [-2.84, 0.53, 21.16], [-0.95, 4.04, 23.85], [-2.84, 2.34, 24.11], [-0.95, 0.05, 26.34], [-2.84, 1.75, 26.61], [-0.99, 2.86, 29.49], [-2.89, 0.01, 29.61], [-0.99, 2.28, 31.98], [-2.87, 0.52, 32.1], [-12.31, 2.82, 7.43], [-14.2, 4.54, 7.64], [-12.3, 2.26, 9.9], [-14.2, 0.55, 10.11], [-12.3, 4.04, 12.94], [-14.2, 2.34, 13.21], [-12.3, 0.05, 15.44], [-14.2, 1.75, 15.71], [-12.3, 2.82, 18.39], [-14.2, 4.52, 18.66], [-12.3, 2.23, 20.89], [-14.2, 0.53, 21.16], [-12.3, 4.04, 23.85], [-14.2, 2.34, 24.11], [-12.3, 0.05, 26.34], [-14.2, 1.75, 26.61], [-12.35, 2.86, 29.5], [-14.24, 0.02, 29.65], [-12.35, 2.3, 31.98], [-14.24, 0.56, 32.14], [-10.93, 2.62, 53.05], [-12.44, 2.02, 52.07], [-10.93, 0.95, 51.23], [-12.44, 3.3, 50.61], [-10.93, 4.25, 49.73], [-12.44, 0.61, 48.84], [-10.93, 2.88, 48.32], [-12.44, 1.97, 47.42], [-10.93, 1.07, 46.51], [-12.44, 3.35, 46.03], [-10.93, 4.25, 45.12], [-12.44, 0.58, 44.21], [-10.93, 2.87, 43.73], [-12.44, 1.97, 42.82], [-10.93, 1.07, 41.91], [-12.44, 3.35, 41.43], [-10.93, 4.25, 40.52], [-12.44, 0.6, 39.61], [-10.93, 2.9, 39.07], [-12.44, 1.96, 38.21], [-10.93, 1.02, 37.31], [-12.44, 3.23, 36.69], [-10.93, 4.3, 35.87], [-12.44, 0.34, 34.87], [-13.96, 2.62, 53.05], [-0.33, 2.02, 52.07], [-13.96, 0.95, 51.23], [-0.33, 3.3, 50.61], [-13.96, 4.25, 49.73], [-0.33, 0.61, 48.84], [-13.96, 2.88, 48.32], [-0.33, 1.97, 47.42], [-13.96, 1.07, 46.51], [-0.33, 3.35, 46.03], [-13.96, 4.25, 45.12], [-0.33, 0.58, 44.21], [-13.96, 2.87, 43.73], [-0.33, 1.97, 42.82], [-13.96, 1.07, 41.91], [-0.33, 3.35, 41.43], [-13.96, 4.25, 40.52], [-0.33, 0.59, 39.6], [-13.96, 2.9, 39.07], [-0.33, 1.96, 38.21], [-13.95, 1.02, 37.31], [-0.33, 3.23, 36.68], [-13.96, 4.29, 35.87], [-0.34, 0.36, 34.89], [-1.84, 2.62, 53.05], [-3.36, 2.02, 52.07], [-1.84, 0.95, 51.23], [-3.36, 3.3, 50.61], [-1.84, 4.25, 49.73], [-3.36, 0.61, 48.84], [-1.84, 2.88, 48.32], [-3.36, 1.97, 47.42], [-1.84, 1.07, 46.51], [-3.36, 3.35, 46.03], [-1.84, 4.25, 45.12], [-3.36, 0.58, 44.21], [-1.84, 2.87, 43.73], [-3.36, 1.97, 42.82], [-1.84, 1.07, 41.91], [-3.36, 3.35, 41.43], [-1.84, 4.25, 40.52], [-3.35, 0.6, 39.61], [-1.84, 2.91, 39.07], [-3.35, 1.96, 38.21], [-1.84, 1.01, 37.33], [-3.36, 3.22, 36.68], [-1.84, 4.3, 35.88], [-3.36, 0.4, 34.93], [-4.87, 2.62, 53.05], [-6.39, 2.02, 52.07], [-4.87, 0.95, 51.23], [-6.39, 3.3, 50.61], [-4.87, 4.25, 49.73], [-6.39, 0.61, 48.84], [-4.87, 2.88, 48.32], [-6.39, 1.97, 47.42], [-4.87, 1.07, 46.51], [-6.39, 3.35, 46.03], [-4.87, 4.25, 45.12], [-6.39, 0.58, 44.21], [-4.87, 2.87, 43.73], [-6.39, 1.97, 42.82], [-4.87, 1.07, 41.91], [-6.39, 3.35, 41.43], [-4.87, 4.25, 40.52], [-6.39, 0.6, 39.61], [-4.87, 2.91, 39.07], [-6.39, 1.97, 38.22], [-4.87, 1.01, 37.34], [-6.39, 3.22, 36.68], [-4.87, 4.3, 35.9], [-6.38, 0.41, 34.94], [-7.9, 2.62, 53.05], [-9.41, 2.02, 52.07], [-7.9, 0.95, 51.23], [-9.41, 3.3, 50.61], [-7.9, 4.25, 49.73], [-9.41, 0.61, 48.84], [-7.9, 2.88, 48.32], [-9.41, 1.97, 47.42], [-7.9, 1.07, 46.51], [-9.41, 3.35, 46.03], [-7.9, 4.25, 45.12], [-9.41, 0.58, 44.21], [-7.9, 2.87, 43.73], [-9.41, 1.97, 42.82], [-7.9, 1.07, 41.91], [-9.41, 3.35, 41.43], [-7.9, 4.25, 40.52], [-9.42, 0.6, 39.61], [-7.9, 2.91, 39.06], [-9.42, 1.96, 38.21], [-7.9, 1.01, 37.33], [-9.41, 3.22, 36.68], [-7.9, 4.3, 35.89], [-9.4, 0.37, 34.91]], "relaxed_positions_A": [[-8.52, 2.82, 7.43], [-10.41, 4.54, 7.64], [-8.52, 2.26, 9.9], [-10.41, 0.55, 10.11], [-8.52, 4.04, 12.94], [-10.41, 2.34, 13.21], [-8.52, 0.05, 15.44], [-10.41, 1.75, 15.71], [-8.52, 2.82, 18.39], [-10.41, 4.52, 18.66], [-8.52, 2.23, 20.89], [-10.41, 0.53, 21.16], [-8.52, 4.04, 23.85], [-10.41, 2.34, 24.11], [-8.52, 0.05, 26.34], [-10.41, 1.75, 26.61], [-8.54, 2.83, 29.45], [-10.43, -0.01, 29.59], [-8.54, 2.25, 31.96], [-10.44, 0.52, 32.06], [-4.74, 2.82, 7.43], [-6.63, 4.54, 7.64], [-4.73, 2.26, 9.9], [-6.63, 0.55, 10.11], [-4.73, 4.04, 12.94], [-6.62, 2.34, 13.21], [-4.73, 0.05, 15.44], [-6.62, 1.75, 15.71], [-4.73, 2.82, 18.39], [-6.62, 4.52, 18.66], [-4.73, 2.23, 20.89], [-6.62, 0.53, 21.16], [-4.73, 4.04, 23.85], [-6.62, 2.34, 24.11], [-4.73, 0.05, 26.34], [-6.62, 1.75, 26.61], [-4.75, 2.83, 29.46], [-6.64, -0.02, 29.57], [-4.75, 2.24, 31.97], [-6.65, 0.5, 32.05], [-0.95, 2.82, 7.43], [-2.84, 4.54, 7.64], [-0.95, 2.26, 9.9], [-2.84, 0.55, 10.11], [-0.95, 4.04, 12.94], [-2.84, 2.34, 13.21], [-0.95, 0.05, 15.44], [-2.84, 1.75, 15.71], [-0.95, 2.82, 18.39], [-2.84, 4.52, 18.66], [-0.95, 2.23, 20.89], [-2.84, 0.53, 21.16], [-0.95, 4.04, 23.85], [-2.84, 2.34, 24.11], [-0.95, 0.05, 26.34], [-2.84, 1.75, 26.61], [-0.96, 2.84, 29.44], [-2.86, -0.02, 29.57], [-0.96, 2.25, 31.95], [-2.85, 0.51, 32.05], [-12.31, 2.82, 7.43], [-14.2, 4.54, 7.64], [-12.3, 2.26, 9.9], [-14.2, 0.55, 10.11], [-12.3, 4.04, 12.94], [-14.2, 2.34, 13.21], [-12.3, 0.05, 15.44], [-14.2, 1.75, 15.71], [-12.3, 2.82, 18.39], [-14.2, 4.52, 18.66], [-12.3, 2.23, 20.89], [-14.2, 0.53, 21.16], [-12.3, 4.04, 23.85], [-14.2, 2.34, 24.11], [-12.3, 0.05, 26.34], [-14.2, 1.75, 26.61], [-12.32, 2.84, 29.44], [-14.22, -0.01, 29.59], [-12.32, 2.26, 31.94], [-14.21, 0.53, 32.07], [-10.93, 2.62, 53.02], [-12.44, 2.02, 52.04], [-10.93, 0.95, 51.2], [-12.44, 3.3, 50.57], [-10.93, 4.25, 49.7], [-12.44, 0.6, 48.81], [-10.93, 2.88, 48.28], [-12.44, 1.96, 47.39], [-10.93, 1.06, 46.48], [-12.44, 3.35, 45.99], [-10.93, 4.25, 45.09], [-12.44, 0.58, 44.18], [-10.93, 2.87, 43.7], [-12.44, 1.96, 42.79], [-10.93, 1.06, 41.88], [-12.44, 3.35, 41.4], [-10.93, 4.25, 40.49], [-12.44, 0.61, 39.6], [-10.93, 2.9, 39.05], [-12.44, 1.96, 38.16], [-10.93, 0.99, 37.32], [-12.44, 3.22, 36.65], [-10.93, 4.3, 35.83], [-12.44, 0.4, 34.89], [-13.96, 2.62, 53.02], [-0.33, 2.02, 52.04], [-13.96, 0.95, 51.2], [-0.33, 3.3, 50.57], [-13.96, 4.25, 49.7], [-0.33, 0.6, 48.81], [-13.96, 2.88, 48.28], [-0.33, 1.96, 47.39], [-13.96, 1.06, 46.48], [-0.33, 3.35, 45.99], [-13.96, 4.25, 45.09], [-0.33, 0.58, 44.18], [-13.96, 2.87, 43.7], [-0.33, 1.96, 42.79], [-13.96, 1.06, 41.88], [-0.33, 3.35, 41.4], [-13.96, 4.25, 40.49], [-0.33, 0.61, 39.6], [-13.96, 2.9, 39.05], [-0.33, 1.95, 38.16], [-13.95, 0.99, 37.31], [-0.33, 3.22, 36.65], [-13.96, 4.3, 35.82], [-0.34, 0.42, 34.92], [-1.84, 2.62, 53.02], [-3.36, 2.02, 52.04], [-1.84, 0.95, 51.2], [-3.36, 3.3, 50.57], [-1.84, 4.25, 49.7], [-3.36, 0.6, 48.81], [-1.84, 2.88, 48.28], [-3.36, 1.96, 47.39], [-1.84, 1.06, 46.48], [-3.36, 3.35, 45.99], [-1.84, 4.25, 45.09], [-3.36, 0.58, 44.18], [-1.84, 2.87, 43.7], [-3.36, 1.96, 42.79], [-1.84, 1.06, 41.88], [-3.36, 3.35, 41.4], [-1.84, 4.25, 40.49], [-3.36, 0.61, 39.61], [-1.84, 2.9, 39.05], [-3.35, 1.95, 38.17], [-1.84, 0.98, 37.33], [-3.36, 3.21, 36.66], [-1.84, 4.3, 35.84], [-3.36, 0.45, 34.96], [-4.87, 2.62, 53.02], [-6.39, 2.02, 52.04], [-4.87, 0.95, 51.2], [-6.39, 3.3, 50.57], [-4.87, 4.25, 49.7], [-6.39, 0.6, 48.81], [-4.87, 2.88, 48.28], [-6.39, 1.96, 47.39], [-4.87, 1.06, 46.48], [-6.39, 3.35, 45.99], [-4.87, 4.25, 45.09], [-6.39, 0.58, 44.18], [-4.87, 2.87, 43.7], [-6.39, 1.96, 42.79], [-4.87, 1.06, 41.88], [-6.39, 3.35, 41.4], [-4.87, 4.25, 40.49], [-6.39, 0.61, 39.61], [-4.87, 2.9, 39.05], [-6.39, 1.95, 38.17], [-4.87, 0.98, 37.35], [-6.39, 3.21, 36.66], [-4.87, 4.3, 35.86], [-6.38, 0.46, 34.97], [-7.9, 2.62, 53.02], [-9.41, 2.02, 52.04], [-7.9, 0.95, 51.2], [-9.41, 3.3, 50.57], [-7.9, 4.25, 49.7], [-9.41, 0.6, 48.81], [-7.9, 2.88, 48.28], [-9.41, 1.96, 47.39], [-7.9, 1.06, 46.48], [-9.41, 3.35, 45.99], [-7.9, 4.25, 45.09], [-9.41, 0.58, 44.18], [-7.9, 2.87, 43.7], [-9.41, 1.96, 42.79], [-7.9, 1.06, 41.88], [-9.41, 3.35, 41.4], [-7.9, 4.25, 40.49], [-9.42, 0.61, 39.6], [-7.9, 2.9, 39.05], [-9.42, 1.95, 38.16], [-7.9, 0.98, 37.34], [-9.42, 3.21, 36.65], [-7.9, 4.3, 35.85], [-9.4, 0.43, 34.93]], "largest_force_eV_per_A": 0.047}, "notes_on_the_results": {"warnings": ["The calculated cell of GeSe differs in shape from its measured one by over 5%, so the fit and the strains may not be the real crystal's."]}, "run_times": ["structure search with the learned potential PET-MAD and D3 (200 atoms): 433 s on 16 vCPUs (AMD EPYC).", "r²SCAN+rVV10 potentials and edges of a bulk crystal in our DFT code, 2 runs (6 to 8 atoms): 3 to 7 s each on 16 vCPUs (AMD EPYC).", "HSE06 band edges of a bulk crystal in our DFT code, 2 runs (6 to 8 atoms): 5 to 10 s each on 16 vCPUs (AMD EPYC, Intel Xeon).", "r²SCAN+rVV10 relaxation of a slab in our DFT code, 3 runs (80 to 200 atoms): 114 to 1,507 s each on 16 vCPUs (AMD EPYC, Intel Xeon).", "r²SCAN+rVV10 single point of a slab in our DFT code, 3 runs (80 to 200 atoms): 59 to 315 s each on 16 vCPUs (AMD EPYC, Intel Xeon)."]}